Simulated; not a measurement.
{"formula": "K2MoO2S2", "space_group": "C2/c", "property": "phonon spectrum", "method": {"name": "harmonic phonons by finite displacements in r²SCAN+rVV10", "program": "The DFT code for the forces and phonopy 4.13 for the interpolation, with our own scripts for the force constants and sums", "known_error": "In our tests of r²SCAN on insulators without moments, the highest optical frequency at Γ, without any longitudinal shift, was typically 1.3% from the measured one (91 crystals) and the entropy at 298 K 1.2% (62), with nine in ten within about 6 and 4%, but one soft polar mode was 30% too low."}, "notes": ["The force constants are from frozen waves at 6 distinct wavevectors, on a superlattice that is at least 13 Å across.", "The LO–TO splitting is from Born charges and ε∞ found by perturbation theory with r²SCAN.", "The optical frequencies at Γ are without the shift of the longitudinal modes.", "The sums over the modes are given whether or not the crystal survives to each temperature, and leave out anharmonicity and thermal expansion.", "An instability between the calculated wavevectors could be missed, as could a weak one to a uniform strain.", "The Debye temperature is that of a Debye spectrum with the same mean frequency, and can lie far from the usual one, which rests on the sound waves.", "The dispersion's lines are in the reciprocal axes of the conventional cell, and run from Γ up to the wave that doubles the primitive cell. A point with * is interpolated, which is least sure for the lowest branches, and can make a real mode imaginary. At ζ = 0 the longitudinal modes have their shift for that direction.", "Wavevectors q are in the reciprocal axes of the conventional cell.", "The remaining notes are on the crystal's structure and ground state.", "The gap in r²SCAN+rVV10 is typically 20 to 30% too narrow, by our tests."], "structure": {"cell": {"a": 10.937, "b": 7.058, "c": 9.467, "beta": 120.68}, "sites": [["K", "8f", 0.2066, 0.0541, 0.3345], ["Mo", "4e", 0, 0.5731, 0.25], ["O", "8f", 0.1537, 0.4344, 0.3295], ["S", "8f", 0.0168, 0.24, 0.9475]], "relaxed_in": "r²SCAN+rVV10", "starting_structure": "a calculated one from the Materials Project"}, "values": {"has_imaginary_modes": false, "highest_frequency_cm-1": 909, "optical_frequencies_at_gamma_cm-1": [42, 72, 79, 93, 101, 102, 103, 113, 116, 117, 122, 124, 124, 124, 127, 134, 134, 138, 142, 145, 152, 194, 204, 244, 250, 270, 280, 290, 294, 313, 322, 466, 467, 478, 500, 850, 867, 872, 882], "highest_longitudinal_frequency_at_gamma_cm-1": 909, "frequencies_at_zone_boundary_cm-1": {"q = (0, 0, 1/2)": [28, 28, 42, 42, 68, 68, 102, 102, 105, 105, 112, 112, 120, 120, 122, 122, 131, 131, 135, 135, 141, 141, 148, 148, 198, 198, 247, 247, 276, 276, 295, 295, 317, 317, 472, 472, 502, 502, 861, 861, 878, 878], "q = (1/2, 1/2, 0)": [37, 47, 60, 73, 74, 85, 89, 91, 97, 99, 99, 109, 111, 112, 119, 121, 130, 133, 134, 135, 144, 147, 152, 153, 193, 205, 247, 252, 269, 281, 285, 295, 315, 323, 467, 481, 484, 487, 857, 861, 878, 905], "q = (1/2, 1/2, 1/2)": [41, 58, 58, 62, 73, 75, 89, 97, 97, 100, 105, 107, 114, 116, 118, 121, 128, 133, 136, 139, 141, 146, 149, 153, 197, 198, 246, 251, 275, 275, 294, 297, 317, 322, 469, 470, 487, 492, 854, 868, 883, 894], "q = (1, 0, 1/2)": [48, 48, 56, 56, 68, 68, 89, 89, 98, 98, 107, 107, 121, 121, 122, 122, 132, 132, 134, 134, 145, 145, 156, 156, 198, 198, 245, 245, 275, 275, 293, 293, 318, 318, 474, 474, 489, 489, 869, 869, 887, 887], "q = (1, 0, 0)": [48, 64, 66, 69, 71, 72, 78, 82, 85, 102, 104, 118, 120, 123, 124, 125, 126, 128, 133, 143, 143, 149, 150, 157, 195, 206, 244, 247, 268, 281, 289, 293, 313, 332, 466, 471, 480, 502, 860, 872, 886, 891]}, "dispersion_cm-1": {"(ζ, 0, 0)": {"ζ = 0": [0, 0, 0, 42, 72, 79, 93, 101, 102, 103, 116, 116, 117, 122, 124, 124, 126, 127, 134, 134, 138, 145, 152, 176, 194, 204, 245, 250, 270, 280, 290, 294, 313, 322, 466, 467, 478, 500, 867, 872, 882, 890], "ζ = 1/2*": [30, 33, 57, 61, 72, 76, 90, 91, 93, 97, 104, 112, 114, 115, 122, 128, 133, 134, 135, 136, 136, 148, 153, 169, 195, 205, 246, 247, 269, 280, 289, 293, 313, 326, 467, 469, 478, 504, 861, 873, 887, 888], "ζ = 1": [48, 64, 66, 69, 71, 72, 78, 82, 85, 102, 104, 118, 120, 123, 124, 125, 126, 128, 133, 143, 143, 149, 150, 157, 195, 206, 244, 247, 268, 281, 289, 293, 313, 332, 466, 471, 480, 502, 860, 872, 886, 891]}, "(0, ζ, 0)": {"ζ = 0": [0, 0, 0, 42, 72, 79, 93, 101, 102, 103, 113, 116, 117, 124, 124, 124, 124, 130, 134, 137, 142, 145, 152, 162, 195, 204, 244, 250, 270, 281, 290, 294, 314, 322, 466, 467, 487, 500, 850, 867, 872, 909], "ζ = 1/2*": [35, 49, 60, 69, 75, 78, 85, 97, 99, 102, 106, 108, 116, 118, 119, 123, 125, 130, 133, 134, 142, 150, 151, 154, 193, 206, 246, 251, 270, 280, 286, 295, 315, 325, 468, 479, 485, 485, 853, 868, 876, 904], "ζ = 1": [48, 64, 66, 69, 71, 72, 78, 82, 85, 102, 104, 118, 120, 123, 124, 125, 126, 128, 133, 143, 143, 149, 150, 157, 195, 206, 244, 247, 268, 281, 289, 293, 313, 332, 466, 471, 480, 502, 860, 872, 886, 891]}, "(0, 0, ζ)": {"ζ = 0": [0, 0, 0, 42, 72, 79, 93, 101, 102, 103, 113, 116, 117, 122, 124, 124, 127, 128, 134, 134, 138, 145, 152, 159, 194, 204, 244, 250, 270, 280, 290, 302, 313, 322, 467, 478, 500, 504, 856, 867, 872, 882], "ζ = 1/4*": [14, 20, 38, 39, 62, 79, 96, 102, 104, 105, 114, 115, 117, 122, 122, 123, 128, 129, 134, 136, 137, 145, 151, 154, 194, 202, 245, 249, 272, 279, 292, 300, 314, 320, 469, 476, 501, 503, 857, 865, 874, 881], "ζ = 1/2": [28, 28, 42, 42, 68, 68, 102, 102, 105, 105, 112, 112, 120, 120, 122, 122, 131, 131, 135, 135, 141, 141, 148, 148, 198, 198, 247, 247, 276, 276, 295, 295, 317, 317, 472, 472, 502, 502, 861, 861, 878, 878]}}, "density_of_states": {"bin_width_cm-1": 50, "percent_of_modes": [5, 17, 32, 7, 6, 10, 5, 0, 0, 9, 1, 0, 0, 0, 0, 0, 0, 9, 1]}, "mean_frequency_cm-1": 253, "mean_frequency_by_element_cm-1": {"K": 119, "Mo": 258, "O": 418, "S": 221}, "debye_temperature_of_the_mean_frequency_K": 486, "widest_gap_cm-1": 339, "branch_groups": [{"branches": 24, "range_cm-1": [0, 176], "kinetic_energy_percent": {"K": 49, "S": 26, "Mo": 14, "O": 10}}, {"branches": 2, "range_cm-1": [193, 206], "kinetic_energy_percent": {"S": 84}}, {"branches": 2, "range_cm-1": [244, 252], "kinetic_energy_percent": {"O": 51, "S": 24, "Mo": 23}}, {"branches": 4, "range_cm-1": [268, 303], "kinetic_energy_percent": {"O": 80, "S": 17}}, {"branches": 2, "range_cm-1": [313, 332], "kinetic_energy_percent": {"O": 88}}, {"branches": 4, "range_cm-1": [466, 511], "kinetic_energy_percent": {"S": 68, "Mo": 28}}, {"branches": 4, "range_cm-1": [850, 909], "kinetic_energy_percent": {"O": 85, "Mo": 15}}], "zero_point_energy_meV_per_atom": 47.1, "vibrational_free_energy_meV_per_atom": {"50 K": 46, "100 K": 42, "200 K": 24, "298 K": -3, "600 K": -127, "1000 K": -349}, "vibrational_entropy_J_per_K_mol_atoms": {"50 K": 4.0, "100 K": 11.4, "200 K": 22.9, "298 K": 30.9, "600 K": 46.8, "1000 K": 59.1}, "isochoric_heat_capacity_J_per_K_mol_atoms": {"50 K": 7.3, "100 K": 13.8, "200 K": 19.0, "298 K": 21.3, "600 K": 23.7, "1000 K": 24.5}, "isochoric_specific_heat_at_298_K_J_per_g_K": 0.551, "mean_on_site_force_constant_N_per_m": {"K": 35, "Mo": 748, "O": 249, "S": 137}, "rms_displacement_along_one_axis_at_298_K_Å": {"K": 0.153, "Mo": 0.124, "O": 0.15, "S": 0.15}, "rms_displacement_along_one_axis_at_0_K_Å": {"K": 0.064, "Mo": 0.042, "O": 0.07, "S": 0.063}, "rms_displacement_by_axis_at_298_K_Å": {"K": {"a": 0.163, "b": 0.147, "c": 0.161}, "Mo": {"a": 0.136, "b": 0.114, "c": 0.134}, "O": {"a": 0.158, "b": 0.149, "c": 0.155}, "S": {"a": 0.173, "b": 0.14, "c": 0.146}}}, "ground_state": {"method": "r²SCAN+rVV10", "program": "dft", "energy_above_hull_meV_per_atom": 0, "magnetic_order": "none"}, "notes_on_the_results": {"notes": ["The zone's boundary is listed only where a wave doubles the cell. The softest mode there has 36% of its kinetic energy on Mo, 29% on K, 25% on S and 11% on O, and moves the atoms mostly along a."]}, "run_times": {"this_property": ["r²SCAN+rVV10 single point, 100 runs: from 9 s (14 atoms, 96 k-points) to 33 s (28 atoms, 48 k-points) on 16 vCPUs (AMD EPYC), summing to 34 min.", "r²SCAN DFPT permittivity and Born charges with their ground state (14 atoms, 48 k-points, further k-points of its own for the field's response): 15 s on 16 vCPUs (AMD EPYC).", "phonopy, phonon spectrum and thermal properties from given force constants (14 atoms): 5 s on 4 vCPUs (AMD EPYC).", "phonopy, phonon density of states from given force constants (14 atoms): 3 s on 4 vCPUs (AMD EPYC).", "phonopy, phonon dispersion from given force constants (14 atoms): 2 s on 4 vCPUs (AMD EPYC).", "Together these used 9.0 vCPU-hours."]}}